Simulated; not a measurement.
{"series": "Guests put into the same voids of amorphous Ru₇₀Ta₃₀, in which only the guest changes", "guest": "Si", "host": "amorphous Ru₇₀Ta₃₀", "what": "One extra Si atom, put in turn into each cell's roomiest void and the roomiest that lies 4.5 Å or more from that, and the lowest way that was found out of the place in which it comes to rest. That can be the site of a host atom, which it has pushed away. These are single hops, often uphill or with neighbours moving too, and not a path across the film.", "method": "Plane-wave PAW DFT in our DFT code, in neutral cells at the host's own lattice, with a Gaussian smearing of 0.1 eV and no vibrational terms. r²SCAN relaxed the atoms to about 0.025 eV/Å, and ran climbing-image elastic bands to 0.06, at the one k-point (¼, ¼, ¼) and without the program's default test that a top has only one unstable direction. Its energies are single points with a search for lower electronic states, on a shifted 2×2×2 mesh, with a smooth cutoff centred on 510 eV, and are extrapolated to no smearing. PBEsol and RPBE have the same structures, scaled to the host's volume in that functional, with no relaxation or search of their own, so a very low barrier can come out negative. They start from r²SCAN's state, or for a foreign guest from V to Ni afresh, with a moment on it.", "search": "The learned potential PET-MAD-S 1.6 let the guest fall, up to six times, to any lower state that it found within 2 Å or behind a barrier under 0.3 eV. It then pulled it in up to 16 directions until it rested in a well 2 Å or more away, and relaxed up to six of those paths. r²SCAN ran up to four of the lowest. From r²SCAN's start, another learned potential then made bands to up to 32 points around the guest, and r²SCAN ran up to three of the lowest. Where r²SCAN met a lower start, both searches proposed again from there, for up to six rounds in all. r²SCAN's lowest band from the last start that moves the guest 1.8 Å or more is given, with any that ends in a well preferred.", "definitions": "The solution energy is the cell's with the guest, less the host's and that of an atom of the guest's element. Where the host relaxed to a lower state once the guest was taken out, that state is the reference (host_settled_by_eV). The barrier is the path's top over its start, and the top over the element is the sum of those two. Any settling of the glass along the path counts in its top and end. An element's reference is its crystal, relaxed in each functional: diamond-type Si. A rate is (kT/h) exp(−barrier/kT), with that prefactor assumed, for a guest that is already at the start. It ignores the hop back, and so is no rate of diffusion. Neighbours lie within 0.45 Å of the sum of the two covalent radii. Charges and volumes are Bader's, and are null where the program warned of unstable basins at or beside the guest, and for Be, whose charges proved erratic. Moments are Hirshfeld's, and in a host that is otherwise no magnet a small one on the cell alone may be an artefact. atoms_near lists those within 3.6 Å of the guest, by their x, y and z from it in Å. band is at the one k-point, and gives each image's distance of the guest from its start in Å, and its energy in eV. Of the other bands, an unfinished one was usually stopped as too high, so its top is no saddle, and one to no well ends under 0.05 eV below its top. band's_warnings are the program's own codes. estimated_change_at_a_relaxed_volume_eV comes from the pressures and the bulk modulus, and isn't included in any value.", "lab_check": "This missed its check. In 16 scored cases in glasses of metals alone, the main method's mean barrier was on average 48% from the measured activation energy of diffusion (Hahn et al., 1987; Dörner and Mehrer, 1991; Sharma et al., 1994; Faupel et al., 2003; Rigoni et al., 2024), and too low in all, where our mark was 20%. So these single hops' barriers and rates shouldn't be taken for those of long-range diffusion. Changes between guests in one glass were off by a mean of 0.18 eV, or 65% of their measured size, and 8 of the 8 over 0.3 eV had the right sign. Ag's mean barrier in CuZr was 32% over a doubtful measurement that we had set aside beforehand. No solution energy was checked.", "known_errors": "Sites differ, so in nitrides and carbides a case's mean solution energy has a standard error of about 0.24 eV (34% of its typical size), and its mean barrier one of 0.23 eV (18%). In other hosts those are 0.16 eV (26%) and 0.18 eV (16%). A missed path leaves a barrier too high, and a missed site leaves a solution energy too high and usually its barrier too low. A settling of the glass that no run exposed counts as binding, and leaves a solution energy too low. The later rounds of the search lowered the first round's top by over 0.1 eV in 161 of 791 voids. In 5% of hops the motion across the top is chiefly the host's, so the barrier of the guest's own step may differ. In 15 cases, a search twice as hard from another seed moved 90 solution energies by a mean of 0.24 eV (31% of their mean size): 22 down and 14 up by over 0.1 eV, and at worst by 2.0. It moved 88 barriers by a mean of 0.29 eV (22% of their mean size): 22 down and 24 up by over 0.1 eV, and at worst by 2.5. It moved those 15 cases' mean barriers by a mean of 0.16 eV (12% of their mean size). Going from the one k-point to the mesh moved 1309 barriers of voids and vacancies by a mean of 0.05 eV (5% of their mean size), and a 3×3×3 mesh then moved 16 voids' barriers by a mean of 0.02 eV (1% of their mean size). VASP's r²SCAN, on the same structures, differed from 23 barriers by a mean of 0.005 eV (0.5% of their mean size). The test of a top's order left 13 voids' barriers unchanged, 12 of them in metallic glasses. Three more, in trial cells of nitrides, gave no comparison, as the repeat found a lower start. No larger cell was tried.", "the_host": {"cells": "3 periodic cells with no surface, chosen from four or five for a low energy and no strong Bragg peak, though so small a cell can be partly ordered or demixed. Learned potentials quenched them from the melt (NEP89, under 1 GPa, at about 100 K/ps; PET-MAD-S 1.6 at about 60 K/ps). The learned PET-MAD-S 1.6 annealed each briefly and kept whichever of 460 or more local disturbances, swaps of unlike atoms among them, lowered it, and r²SCAN relaxed it to about zero stress. Such a glass can still settle further, and a deposited film can be more porous, less pure or crystalline.", "atoms_in_a_cell": {"Ru": 70, "Ta": 30}, "in_r²SCAN_without_spin": {"density_g_cm3": 13.65, "one_cell's_rough_bulk_modulus_GPa": 280, "states_at_the_Fermi_level_per_eV_and_atom": 0.82, "mean_Bader_charges_e": {"Ru": -0.55, "Ta": 1.28}}}, "over_the_voids": {"solution_energy_eV": {"count": 6, "mean": {"r²SCAN": -1.31, "PBEsol": -1.43, "RPBE": -1.22}, "r²SCAN's_range": [-2.29, -0.56], "r²SCAN's_standard_error": 0.27, "methods'_agreement_beyond_0.05_eV": {"on_each_member's_sign": {"agree": 6, "disagree": 0}, "on_each_pair's_order": {"agree": 15, "disagree": 0}}}, "barrier_eV": {"count": 6, "mean": {"r²SCAN": 1.12, "PBEsol": 1.13, "RPBE": 1.04}, "r²SCAN's_range": [0.46, 2.14], "r²SCAN's_standard_error": 0.27, "methods'_agreement_beyond_0.05_eV": {"on_each_member's_sign": {"agree": 6, "disagree": 0}, "on_each_pair's_order": {"agree": 13, "disagree": 0, "too_close_to_tell": 2}}}, "top_over_the_element_eV": {"count": 6, "mean": {"r²SCAN": -0.19, "PBEsol": -0.31, "RPBE": -0.19}, "r²SCAN's_range": [-0.87, 0.26], "r²SCAN's_standard_error": 0.18, "methods'_agreement_beyond_0.05_eV": {"on_each_member's_sign": {"agree": 4, "disagree": 0, "too_close_to_tell": 2}, "on_each_pair's_order": {"agree": 14, "disagree": 0, "too_close_to_tell": 1}}}}, "voids": [{"cell": 1, "took_the_site_of_a_host_atom": "Ru", "solution_energy_eV": {"r²SCAN": -0.76, "PBEsol": -0.86, "RPBE": -0.66}, "barrier_eV": {"r²SCAN": 0.82, "PBEsol": 0.84, "RPBE": 0.72}, "top_over_the_element_eV": {"r²SCAN": 0.06, "PBEsol": -0.02, "RPBE": 0.07}, "end_over_start_eV": {"r²SCAN": 0.31, "PBEsol": 0.36, "RPBE": 0.28}, "log10_of_the_hop's_rate_per_s": {"100 °C": {"r²SCAN": 1.8, "PBEsol": 1.6, "RPBE": 3.1, "spread": 1.5}, "400 °C": {"r²SCAN": 7.0, "PBEsol": 6.9, "RPBE": 7.7, "spread": 0.8}}, "in_r²SCAN": {"start's_distance_from_the_void_Å": 1.1, "at_the_start": {"neighbours": {"Ru": {"count": 5, "shortest_Å": 2.37, "mean_Å": 2.41}, "Ta": {"count": 3, "shortest_Å": 2.62, "mean_Å": 2.75}}, "charge_e": 0.3, "volume_Å³": 11.5, "moment_μB": 0.0, "atoms_near": "Ru -1.16 0.98 -1.82; Ru -1.03 -0.68 2.03; Ru 2.39 -0.29 0.09; Ru 0.03 -1.53 -1.89; Ru 1.22 2.06 -0.65; Ta 0.33 1.72 1.96; Ta -2.35 -1.17 -0.61; Ta 0.50 -2.84 0.49; Ru 1.56 -1.02 2.41; Ta -2.87 1.59 0.42; Ru 1.96 0.36 -2.69; Ru -1.09 3.32 -0.17"}, "host_atoms_displaced_over_1_Å_at_the_start": {"Ru": 1}, "rise_in_the_cell's_pressure_on_insertion_GPa": 1.85, "estimated_change_at_a_relaxed_volume_eV": {"solution_energy": -0.06, "barrier": -0.03}, "at_the_top": {"neighbours": {"Ru": {"count": 7, "shortest_Å": 2.42, "mean_Å": 2.64}, "Ta": {"count": 4, "shortest_Å": 2.71, "mean_Å": 2.77}}, "charge_e": -0.07, "volume_Å³": 13.1, "moment_μB": 0.0, "atoms_near": "Ru 2.40 0.02 0.31; Ru -0.86 -0.74 2.14; Ru -1.50 1.91 0.96; Ru 1.44 0.89 -2.03; Ta -2.67 -0.38 0.26; Ru 0.77 -2.43 0.96; Ru -1.22 -2.35 -0.73; Ta 0.72 2.65 -0.15; Ta 1.13 -1.84 -1.74; Ta -1.48 0.06 -2.45; Ru 0.77 1.44 2.40; Ta 1.63 -0.96 2.99"}, "moving_most_across_the_top": "Ru, 2.4 Å from the guest", "at_the_end": {"neighbours": {"Ru": {"count": 7, "shortest_Å": 2.38, "mean_Å": 2.64}, "Ta": {"count": 4, "shortest_Å": 2.67, "mean_Å": 2.81}}, "charge_e": 0.01, "volume_Å³": 13.0, "moment_μB": 0.0}, "jump_Å": 2.52, "neighbours_left_behind": 3, "other_atoms_that_moved_over_1_Å": ["Ru 2.9", "Ta 1.6", "Ru 1.6", "Ru 1.2"], "band": [[0.0, 0.0], [0.1, 0.05], [0.3, 0.29], [0.7, 0.84], [1.2, 0.87], [1.4, 0.7], [1.6, 0.69], [1.9, 0.79], [2.3], [2.5, 0.65], [2.5, 0.52]], "other_bands'_tops_eV": ["1.23 (unfinished)", "1.23 (unfinished)", "1.31 (unfinished)", "1.87 (unfinished)", "1.99 (unfinished)"], "moved_with_spin": false, "rise_in_the_cell's_pressure_from_start_to_top_GPa": 0.41}}, {"cell": 1, "solution_energy_eV": {"r²SCAN": -0.56, "PBEsol": -0.62, "RPBE": -0.51}, "barrier_eV": {"r²SCAN": 0.46, "PBEsol": 0.4, "RPBE": 0.41}, "top_over_the_element_eV": {"r²SCAN": -0.1, "PBEsol": -0.22, "RPBE": -0.11}, "end_over_start_eV": {"r²SCAN": 0.33, "PBEsol": 0.26, "RPBE": 0.24}, "log10_of_the_hop's_rate_per_s": {"100 °C": {"r²SCAN": 6.6, "PBEsol": 7.5, "RPBE": 7.4, "spread": 0.9}, "400 °C": {"r²SCAN": 9.7, "PBEsol": 10.2, "RPBE": 10.1, "spread": 0.5}}, "in_r²SCAN": {"start's_distance_from_the_void_Å": 0.8, "at_the_start": {"neighbours": {"Ru": {"count": 7, "shortest_Å": 2.25, "mean_Å": 2.39}, "Ta": {"count": 3, "shortest_Å": 2.88, "mean_Å": 3.01}}, "charge_e": 0.97, "volume_Å³": 8.8, "moment_μB": 0.0, "atoms_near": "Ru -0.51 2.16 -0.37; Ru 0.05 -0.96 2.07; Ru -0.95 -2.01 -0.54; Ru 1.38 0.53 -1.82; Ru 1.88 1.38 0.93; Ru 2.19 -1.18 0.44; Ru -1.65 0.26 -1.94; Ta -2.71 0.82 0.52; Ta -0.30 1.76 2.33; Ta 0.41 -1.62 -2.75; Ta 0.32 -3.38 1.16"}, "host_atoms_displaced_over_1_Å_at_the_start": {}, "rise_in_the_cell's_pressure_on_insertion_GPa": 2.36, "estimated_change_at_a_relaxed_volume_eV": {"solution_energy": -0.1, "barrier": 0.01}, "at_the_top": {"neighbours": {"Ru": {"count": 7, "shortest_Å": 2.33, "mean_Å": 2.42}, "Ta": {"count": 2, "shortest_Å": 2.81, "mean_Å": 2.88}}, "charge_e": 0.7, "volume_Å³": 9.7, "moment_μB": 0.0, "atoms_near": "Ru -0.83 2.16 0.24; Ru 0.02 -1.20 2.03; Ru 1.51 0.21 -1.82; Ru -0.98 -2.14 -0.50; Ru 1.94 1.16 0.95; Ru -1.57 0.16 -1.87; Ru 2.08 -1.43 0.39; Ta -2.72 0.43 0.58; Ta -0.05 1.41 2.58; Ta 0.36 -1.84 -2.68; Ta 1.72 2.76 -1.38"}, "moving_most_across_the_top": "Ru, 2.3 Å from the guest", "at_the_end": {"neighbours": {"Ru": {"count": 7, "shortest_Å": 2.3, "mean_Å": 2.5}, "Ta": {"count": 3, "shortest_Å": 2.53, "mean_Å": 2.83}}, "charge_e": 0.57, "volume_Å³": 10.2, "moment_μB": 0.0}, "jump_Å": 2.88, "neighbours_left_behind": 6, "other_atoms_that_moved_over_1_Å": [], "band": [[0.0, 0.0], [0.1, 0.17], [0.2, 0.4], [0.6, 0.29], [0.8, 0.15], [1.1, 0.22], [1.7, 0.2], [1.8, 0.22], [2.1, 0.25], [2.6, 0.33], [2.9, 0.32]], "band's_warnings": ["neb_end_point"], "other_bands'_tops_eV": ["0.55", "1.02", "0.55 (unfinished)", "1.09 (unfinished)", "1.43 (unfinished)"], "moved_with_spin": false, "rise_in_the_cell's_pressure_from_start_to_top_GPa": -0.1}}, {"cell": 2, "doubts": ["Some of these results are doubtful; see the notes after them."], "solution_energy_eV": {"r²SCAN": -1.88, "PBEsol": -2.07, "RPBE": -1.76}, "barrier_eV": {"r²SCAN": 2.14, "PBEsol": 2.2, "RPBE": 2.0}, "top_over_the_element_eV": {"r²SCAN": 0.26, "PBEsol": 0.13, "RPBE": 0.23}, "end_over_start_eV": {"r²SCAN": 1.81, "PBEsol": 1.77, "RPBE": 1.66}, "log10_of_the_hop's_rate_per_s": {"100 °C": {"r²SCAN": -16.0, "PBEsol": -16.8, "RPBE": -14.1, "spread": 2.7}, "400 °C": {"r²SCAN": -2.8, "PBEsol": -3.3, "RPBE": -1.8, "spread": 1.5}}, "in_r²SCAN": {"start's_distance_from_the_void_Å": 0.5, "at_the_start": {"neighbours": {"Ru": {"count": 5, "shortest_Å": 2.4, "mean_Å": 2.49}, "Ta": {"count": 4, "shortest_Å": 2.55, "mean_Å": 2.67}}, "charge_e": -0.18, "volume_Å³": 12.7, "moment_μB": 0.0, "atoms_near": "Ru -1.57 0.87 -1.60; Ru 0.60 -1.17 -2.09; Ru 0.06 2.49 0.18; Ru -2.23 0.59 0.99; Ta 1.83 0.26 1.76; Ru 0.79 -2.39 0.49; Ta -1.44 -2.08 -0.73; Ta 2.03 1.42 -1.12; Ta -0.89 -1.39 2.23; Ru 2.84 -1.11 -0.52; Ta -0.62 2.19 2.58"}, "host_atoms_displaced_over_1_Å_at_the_start": {}, "rise_in_the_cell's_pressure_on_insertion_GPa": 1.73, "estimated_change_at_a_relaxed_volume_eV": {"solution_energy": -0.05, "barrier": -0.07}, "at_the_top": {"neighbours": {"Ru": {"count": 5, "shortest_Å": 2.34, "mean_Å": 2.49}, "Ta": {"count": 4, "shortest_Å": 2.61, "mean_Å": 2.75}}, "charge_e": 0.14, "volume_Å³": 12.6, "moment_μB": 0.0, "atoms_near": "Ru -0.62 1.68 1.51; Ru -0.24 2.01 -1.21; Ru 1.71 -0.14 -1.73; Ru 1.90 -1.36 0.75; Ta 0.00 -2.47 -0.83; Ta 0.23 -0.72 2.57; Ru -2.14 -0.83 1.67; Ta -1.09 0.03 -2.64; Ta -2.62 1.17 -0.14; Ta 2.63 1.20 1.81; Ta -2.88 -2.03 -0.36"}, "moving_most_across_the_top": "Ru, 3.9 Å from the guest", "at_the_end": {"neighbours": {"Ru": {"count": 5, "shortest_Å": 2.43, "mean_Å": 2.52}, "Ta": {"count": 5, "shortest_Å": 2.67, "mean_Å": 2.81}}, "charge_e": -0.01, "volume_Å³": 13.0, "moment_μB": 0.0}, "jump_Å": 1.9, "neighbours_left_behind": 3, "other_atoms_that_moved_over_1_Å": ["Ta 1.8", "Ru 1.7"], "band": [[0.0, 0.0], [0.1, 0.06], [0.2, 0.27], [0.3, 0.91], [0.6, 1.28], [1.0, 1.47], [1.4, 1.48], [1.5, 1.76], [1.6, 2.05], [1.7, 1.75], [1.9, 1.62]], "other_bands'_tops_eV": ["2.50 (unfinished)", "2.56 (unfinished)", "2.58 (unfinished)", "2.75 (unfinished)", "2.75 (unfinished)"], "moved_with_spin": false, "rise_in_the_cell's_pressure_from_start_to_top_GPa": 0.89}, "notes_on_the_results": {"doubts": ["The motion across the top is chiefly that of other atoms, so the barrier of the hopping atom's own step may differ."]}}, {"cell": 2, "solution_energy_eV": {"r²SCAN": -1.34, "PBEsol": -1.41, "RPBE": -1.27}, "barrier_eV": {"r²SCAN": 1.4, "PBEsol": 1.45, "RPBE": 1.36}, "top_over_the_element_eV": {"r²SCAN": 0.06, "PBEsol": 0.04, "RPBE": 0.09}, "end_over_start_eV": {"r²SCAN": -0.27, "PBEsol": -0.45, "RPBE": -0.23}, "log10_of_the_hop's_rate_per_s": {"100 °C": {"r²SCAN": -6.1, "PBEsol": -6.7, "RPBE": -5.5, "spread": 1.2}, "400 °C": {"r²SCAN": 2.6, "PBEsol": 2.3, "RPBE": 3.0, "spread": 0.7}}, "in_r²SCAN": {"start's_distance_from_the_void_Å": 0.5, "at_the_start": {"neighbours": {"Ru": {"count": 8, "shortest_Å": 2.31, "mean_Å": 2.44}, "Ta": {"count": 1, "shortest_Å": 2.85, "mean_Å": 2.85}}, "charge_e": 0.81, "volume_Å³": 9.1, "moment_μB": 0.0, "atoms_near": "Ru 1.32 -1.55 1.09; Ru -0.09 2.15 -0.92; Ru 0.11 -0.55 -2.27; Ru -1.54 -1.17 1.40; Ru 2.15 1.09 0.37; Ru -2.34 0.47 -0.76; Ru 0.45 0.74 2.39; Ru -0.79 -2.37 -0.84; Ta -1.75 1.74 1.43; Ta 2.16 1.16 -2.28; Ru 3.10 -1.03 -1.02; Ru 0.77 3.12 1.56"}, "host_atoms_displaced_over_1_Å_at_the_start": {}, "rise_in_the_cell's_pressure_on_insertion_GPa": 2.36, "estimated_change_at_a_relaxed_volume_eV": {"solution_energy": -0.1, "barrier": 0.01}, "at_the_top": {"neighbours": {"Ru": {"count": 7, "shortest_Å": 2.33, "mean_Å": 2.5}, "Ta": {"count": 2, "shortest_Å": 2.64, "mean_Å": 2.78}}, "charge_e": 0.53, "volume_Å³": 10.6, "moment_μB": 0.0, "atoms_near": "Ru 0.48 -1.87 -1.31; Ru 2.31 0.38 0.48; Ru -0.53 1.86 -1.48; Ru 0.51 0.08 2.42; Ru -2.44 -0.04 -0.54; Ru -1.24 -1.91 1.19; Ta -1.73 1.24 1.57; Ru 1.46 -2.10 1.19; Ta 1.90 0.61 -2.13; Ru -0.64 -0.16 -3.04; Ru 0.99 2.45 1.79"}, "moving_most_across_the_top": "Ru, 2.4 Å from the guest", "at_the_end": {"neighbours": {"Ru": {"count": 6, "shortest_Å": 2.41, "mean_Å": 2.54}, "Ta": {"count": 5, "shortest_Å": 2.74, "mean_Å": 2.89}}, "charge_e": -0.03, "volume_Å³": 13.0, "moment_μB": 0.0}, "jump_Å": 2.27, "neighbours_left_behind": 4, "other_atoms_that_moved_over_1_Å": ["Ru 2.4", "Ru 2.1", "Ru 1.1", "Ru 1.1"], "band": [[0.0, 0.0], [0.2, 0.21], [0.5, 0.5], [0.4, 0.89], [0.6, 1.45], [1.2, 1.27], [1.4, 1.36], [1.6, 1.0], [1.7, 0.77], [1.9, 0.29], [2.3, -0.22]], "other_bands'_tops_eV": ["1.68", "1.84 (unfinished)", "1.85 (unfinished)", "1.97 (unfinished)", "2.77 (unfinished)"], "moved_with_spin": false, "rise_in_the_cell's_pressure_from_start_to_top_GPa": -0.17}}, {"cell": 3, "solution_energy_eV": {"r²SCAN": -1.04, "PBEsol": -1.17}, "barrier_eV": {"r²SCAN": 0.48, "PBEsol": 0.4, "RPBE": 0.42}, "top_over_the_element_eV": {"r²SCAN": -0.56, "PBEsol": -0.77, "RPBE": -0.58}, "end_over_start_eV": {"r²SCAN": 0.42, "PBEsol": 0.34, "RPBE": 0.32}, "log10_of_the_hop's_rate_per_s": {"100 °C": {"r²SCAN": 6.4, "PBEsol": 7.5, "RPBE": 7.3, "spread": 1.1}, "400 °C": {"r²SCAN": 9.6, "PBEsol": 10.2, "RPBE": 10.0, "spread": 0.6}}, "in_r²SCAN": {"start's_distance_from_the_void_Å": 2.3, "at_the_start": {"neighbours": {"Ru": {"count": 8, "shortest_Å": 2.42, "mean_Å": 2.57}, "Ta": {"count": 3, "shortest_Å": 2.72, "mean_Å": 2.92}}, "charge_e": 0.31, "volume_Å³": 11.6, "moment_μB": 0.0, "atoms_near": "Ru 0.10 -1.00 -2.20; Ru 2.12 0.08 -1.17; Ru 0.01 0.45 2.39; Ru -1.83 -0.98 1.28; Ru -1.89 0.58 -1.46; Ru 1.10 2.26 0.75; Ta -1.72 2.01 0.65; Ta 2.46 -0.16 1.34; Ru 1.29 -2.50 -0.33; Ru 0.59 -2.12 1.95; Ta 0.52 2.62 -1.84"}, "host_atoms_displaced_over_1_Å_at_the_start": {"Ru": 7, "Ta": 3}, "rise_in_the_cell's_pressure_on_insertion_GPa": 2.6, "estimated_change_at_a_relaxed_volume_eV": {"solution_energy": -0.12, "barrier": 0.03}, "at_the_top": {"neighbours": {"Ru": {"count": 8, "shortest_Å": 2.3, "mean_Å": 2.49}, "Ta": {"count": 1, "shortest_Å": 3.18, "mean_Å": 3.18}}, "charge_e": 0.7, "volume_Å³": 10.2, "moment_μB": 0.0, "atoms_near": "Ru -1.40 0.01 1.83; Ru 1.59 1.69 -0.57; Ru 0.87 -0.06 -2.23; Ru -1.92 -1.09 -1.03; Ru 1.05 -1.17 1.95; Ru -1.18 1.69 -1.49; Ru 2.05 -1.54 -0.32; Ru 0.69 1.51 2.26; Ru -1.01 -2.53 1.60; Ta -0.95 2.96 0.70; Ta 0.06 -2.49 -2.15; Ta -3.19 0.90 0.30; Ta 3.07 0.89 1.35"}, "moving_most_across_the_top": "the guest", "at_the_end": {"neighbours": {"Ru": {"count": 7, "shortest_Å": 2.29, "mean_Å": 2.41}, "Ta": {"count": 2, "shortest_Å": 2.59, "mean_Å": 2.82}}, "charge_e": 0.65, "volume_Å³": 9.6, "moment_μB": 0.0}, "jump_Å": 2.99, "neighbours_left_behind": 8, "other_atoms_that_moved_over_1_Å": ["Ru 1.6", "Ru 1.2", "Ru 1.1"], "band": [[0.0, 0.0], [0.1, 0.13], [0.5, 0.19], [0.9, 0.35], [1.3, 0.45], [1.3, 0.42], [1.2, 0.47], [2.0, 0.34], [2.6, -0.19], [2.6, 0.3], [3.0, 0.41]], "band's_warnings": ["neb_end_point"], "other_bands'_tops_eV": ["0.80", "1.52 (to no well)", "0.80 (unfinished)", "1.31 (unfinished)", "1.47 (unfinished)"], "moved_with_spin": false, "rise_in_the_cell's_pressure_from_start_to_top_GPa": -0.29}}, {"cell": 3, "solution_energy_eV": {"r²SCAN": -2.29, "PBEsol": -2.48, "RPBE": -2.14}, "barrier_eV": {"r²SCAN": 1.42, "PBEsol": 1.47, "RPBE": 1.31}, "top_over_the_element_eV": {"r²SCAN": -0.87, "PBEsol": -1.01, "RPBE": -0.83}, "end_over_start_eV": {"r²SCAN": 0.62, "PBEsol": 0.62, "RPBE": 0.57}, "log10_of_the_hop's_rate_per_s": {"100 °C": {"r²SCAN": -6.2, "PBEsol": -7.0, "RPBE": -4.9, "spread": 2.1}, "400 °C": {"r²SCAN": 2.6, "PBEsol": 2.1, "RPBE": 3.3, "spread": 1.2}}, "host_settled_by_eV": {"r²SCAN": 0.26}, "in_r²SCAN": {"start's_distance_from_the_void_Å": 0.6, "at_the_start": {"neighbours": {"Ru": {"count": 5, "shortest_Å": 2.39, "mean_Å": 2.44}, "Ta": {"count": 4, "shortest_Å": 2.62, "mean_Å": 2.75}}, "charge_e": 0.02, "volume_Å³": 12.2, "moment_μB": 0.0, "atoms_near": "Ru 1.06 -0.55 -2.07; Ru 2.17 1.00 0.43; Ru 0.95 -2.23 0.20; Ru -0.11 2.09 1.28; Ru -2.07 0.21 1.34; Ta 0.51 -0.54 2.52; Ta -1.73 0.55 -1.90; Ta -1.84 -1.93 -0.46; Ta 0.37 2.75 -1.20; Ru -1.05 -2.57 2.03; Ru -2.34 2.59 -0.34; Ru 3.29 -1.25 -0.41"}, "host_atoms_displaced_over_1_Å_at_the_start": {"Ru": 5}, "rise_in_the_cell's_pressure_on_insertion_GPa": 1.4, "estimated_change_at_a_relaxed_volume_eV": {"solution_energy": -0.04, "barrier": -0.04}, "at_the_top": {"neighbours": {"Ru": {"count": 4, "shortest_Å": 2.28, "mean_Å": 2.44}, "Ta": {"count": 3, "shortest_Å": 2.61, "mean_Å": 2.67}}, "charge_e": 0.14, "volume_Å³": 12.8, "moment_μB": 0.0, "atoms_near": "Ru -1.87 -0.89 0.96; Ru 1.51 1.30 1.36; Ru 2.35 -0.40 -0.36; Ta 0.80 1.76 -1.74; Ru -1.96 1.55 -0.89; Ta 0.95 -1.60 1.96; Ta -1.18 -0.47 -2.40; Ru -0.32 0.43 3.01; Ru -1.80 2.02 1.64; Ta -1.28 -2.90 -0.90; Ru -0.27 3.37 0.12; Ru 1.45 -1.95 -2.45; Ru 1.42 -3.23 -0.31"}, "moving_most_across_the_top": "the guest", "at_the_end": {"neighbours": {"Ru": {"count": 7, "shortest_Å": 2.42, "mean_Å": 2.54}, "Ta": {"count": 3, "shortest_Å": 2.7, "mean_Å": 2.76}}, "charge_e": 0.21, "volume_Å³": 11.6, "moment_μB": 0.0}, "jump_Å": 2.62, "neighbours_left_behind": 5, "other_atoms_that_moved_over_1_Å": ["Ru 2.7", "Ru 2.7"], "band": [[0.0, 0.0], [0.2, 0.45], [0.6, 1.12], [1.3, 1.35], [1.9, 1.14], [2.0, 0.94], [2.2, 1.17], [2.3, 1.28], [2.4, 0.92], [2.6, 0.79], [2.6, 0.59]], "other_bands'_tops_eV": ["2.42", "2.29 (unfinished)", "2.42 (unfinished)"], "moved_with_spin": false, "rise_in_the_cell's_pressure_from_start_to_top_GPa": 0.69}}], "run_times": ["a search for paths on the learned potential PET-MAD-S 1.6 (101 atoms): 2,844 s on 16 vCPUs (Intel Xeon).", "r²SCAN relaxations and elastic bands in our DFT code, for a guest in a void, 14 runs (101 atoms): 48 to 157 s each on one H100.", "searches for saddles and their ends with a learned potential, and not DFT, 6 runs (101 atoms): 71 to 171 s each on one shared H100.", "searches for lower electronic states, and single points in r²SCAN, PBEsol and RPBE, in our DFT code, 8 runs (100 to 101 atoms): 60 to 177 s each on one H100.", "a search for paths on the learned potential PET-MAD-S 1.6, 2 runs (101 atoms): 1,278 to 2,050 s each on 4 vCPUs (AMD EPYC, Intel Xeon).", "r²SCAN relaxation of an element's crystal in our DFT code (2 atoms): 6 s on 8 vCPUs (AMD EPYC).", "PBEsol relaxation of an element's crystal in our DFT code (2 atoms): 5 s on 8 vCPUs (AMD EPYC).", "RPBE relaxation of an element's crystal in our DFT code (2 atoms): 6 s on 8 vCPUs (AMD EPYC).", "searches for lower electronic states, and single points in r²SCAN, PBEsol and RPBE, in our DFT code, 2 runs (100 atoms): 44 to 48 s each on one H200."]}